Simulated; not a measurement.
{"formula": "ZrAgAl", "space_group": "P-6m2", "property": "surface energy and work function", "of": {"face": "(0 0 0 1)", "terminations": ["Zr, with AgAl at 1.59 Å beneath it as cut", "AgAl, with Zr at 1.59 Å beneath it as cut"]}, "method": {"name": "r²SCAN on a slab", "program": "dft", "known_error": "In our r²SCAN tests, work functions were 0.2 eV too low on average and up to 0.7 (37 faces of 16 crystals), and five elements' mean surface energies within 21% of measurement; compounds' are untested."}, "notes": ["The surface stress is rough: in our test on one face of a metal, it went from 0.8 to 1.9 N/m with the mesh and the thickness.", "The slab's two sides differ, so its energy and stress are their means, and any pair of numbers is in the order of the terminations.", "The slab is bare and stoichiometric. A learned potential (PET-OMat) chose its cut and starting positions, from which r²SCAN relaxed it, with its middle held. A reconstruction may have been missed, and no other thickness was tried."], "caution": "The crystal's structure or ground state is in some doubt; see the notes after the results.", "values": {"mean_surface_energy_J_per_m2": 1.73, "work_function_eV": [2.81, 4.68], "mean_tensile_surface_stress_averaged_over_directions_N_per_m": 0.3, "outer_atoms_move_out_from_slab_middle_A": [{"Zr": -0.22}, {"Ag": -0.1, "Al": -0.18}]}, "structure": {"cell": {"a": 4.508, "c": 3.174}, "sites": [["Zr", "1a", 0, 0, 0], ["Ag", "1d", "1/3", "2/3", 0.5], ["Al", "1f", "2/3", "1/3", 0.5]], "relaxed_in": "r²SCAN", "starting_structure": "a calculated one from the Alexandria database", "slab": {"atoms": 15, "thickness_A": 15.9, "surface_cell": {"a": 4.51, "b": 4.51, "gamma": 120.0}}}, "ground_state": {"method": "r²SCAN", "program": "dft", "energy_above_hull_meV_per_atom": 47, "magnetic_order": "none"}, "notes_on_the_results": {"notes": ["The cut breaks 17.0 Zr–Ag (3.05 Å), 17.0 Zr–Al (3.05 Å), 5.7 Ag–Ag (3.17 Å), 5.7 Al–Al (3.17 Å) and 5.7 Zr–Zr (3.17 Å) bonds per nm², for the two new faces together.", "Another cut of this face gives 1.69 J/m².", "The remaining notes are on the crystal's structure and ground state.", "Another structure of this formula, one built by analogy with a form of ZrCuAl, in space group Imma, lies 16 meV per atom below the crystal."]}, "run_times": {"this_property": ["The learned potential PET-OMat, first guess at the structure, which DFT may not use (3 atoms): 7 s on 4 vCPUs (Intel Xeon).", "The learned potential PET-OMat, screening and relaxations of candidate slabs, 3 runs (at most 112 atoms): from 20 s (1 face) to 84 s (11 faces) on 16 vCPUs (AMD EPYC), summing to 2.1 min.", "r²SCAN relaxation in a fixed cell, 5 runs (cell with vacuum): from 17 s (15 atoms, 64 k-points, 4 steps) to 88 s (30 atoms, 40 k-points, 6 steps) on 16 vCPUs (Intel Xeon), summing to 3.9 min.", "r²SCAN single point, 6 runs: from 12 s (18 atoms, 144 k-points, cell with vacuum) to 72 s (24 atoms, 108 k-points, cell with vacuum) on 16 vCPUs, summing to 2.8 min.", "r²SCAN single point, 4 runs: from 14 s (3 atoms, 3,024 k-points) to 55 s (3 atoms, 3,888 k-points) on 4 vCPUs (Intel Xeon), summing to 2.8 min.", "Together these used 2.6 vCPU-hours.", "These runs were for 5 cuts of its faces together."]}}